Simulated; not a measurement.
{"formula": "CaZrSi2O7", "space_group": "C2", "property": "Seebeck coefficient against doping and temperature", "of": {"carriers": "electrons"}, "method": {"name": "Boltzmann equation at a constant relaxation time, on HSE06's bands with spin–orbit coupling, as our own script fitted them to its levels and r²SCAN's", "program": "The DFT code and BoltzTraP2 26.3.1"}, "notes": ["BoltzTraP2 interpolated the bands from 178 k-points that symmetry leaves distinct, and misses further points near the edges by about 1 meV.", "Each mass is that of one parabolic band with as many electrons and the same conductivity or Seebeck coefficient.", "The values without an axis are for grains of all orientations side by side. In so low a symmetry the axes are the conductivity's principal ones, which are found anew at each doping and temperature.", "While one sign of carrier conducts, the coefficient depends on how the relaxation time changes with energy, and not on its length. The second set of values has scattering in proportion to the density of states, which in doped crystals missed measurements by more, nearly always falling short, and sometimes had the wrong sign.", "Doping only moves the Fermi level in the static crystal's bands, which is crude at 10²¹ per cm³. Phonon drag and polarons are left out, and whether the crystal can be so doped or so heated isn't calculated.", "The remaining notes are on the crystal's structure and ground state.", "The gap in r²SCAN is typically 20 to 30% too narrow, by our tests."], "caution": "Some of these results are doubtful; see the notes after them.", "structure": {"cell": {"a": 6.855, "b": 8.675, "c": 4.69, "beta": 101.52}, "sites": [["Ca", "2a", 0, 0, 0], ["Zr", "2a", 0, 0.6084, 0], ["Si", "4c", 0.2132, 0.2858, 0.4186], ["O", "2b", 0, 0.2338, 0.5], ["O", "4c", 0.1247, 0.7929, 0.2802], ["O", "4c", 0.1909, 0.4469, 0.2366], ["O", "4c", 0.235, 0.6464, 0.7872]], "relaxed_in": "r²SCAN", "starting_structure": "a measured one from the Crystallography Open Database"}, "values": {"net_doping_per_cm3": [1e+18, 1e+19, 1e+20, 1e+21], "seebeck_coefficient_microvolt_per_K": {"300 K": [-662, -464, -272, -109], "600 K": [-756, -558, -360, -172], "900 K": [-802, -604, -406, -212]}, "seebeck_coefficient_with_scattering_by_density_of_states_microvolt_per_K": {"300 K": [-576, -378, -189, -42], "600 K": [-684, -486, -290, -109], "900 K": [-744, -546, -348, -158]}, "seebeck_coefficient_by_axis_microvolt_per_K": {"best conducting": {"300 K": [-678, -481, -290, -132], "600 K": [-777, -578, -381, -190], "900 K": [-814, -615, -417, -220]}, "second": {"300 K": [-662, -464, -269, -91], "600 K": [-734, -536, -338, -144], "900 K": [-780, -582, -384, -188]}, "third": {"300 K": [-630, -432, -237, -66], "600 K": [-724, -526, -329, -146], "900 K": [-795, -596, -399, -213]}}, "conductivity_over_relaxation_time_1e18_per_ohm_m_s": {"300 K": [0.009, 0.089, 0.86, 6.6], "600 K": [0.0057, 0.057, 0.56, 4.8], "900 K": [0.0039, 0.039, 0.39, 3.5]}, "conductivity_over_relaxation_time_by_axis_1e18_per_ohm_m_s": {"best conducting": {"300 K": [0.013, 0.12, 1.2, 11], "600 K": [0.0094, 0.094, 0.93, 8.5], "900 K": [0.007, 0.07, 0.7, 6.5]}, "second": {"300 K": [0.0079, 0.079, 0.77, 5.7], "600 K": [0.0045, 0.045, 0.44, 3.5], "900 K": [0.0028, 0.028, 0.28, 2.4]}, "third": {"300 K": [0.0065, 0.064, 0.6, 3.4], "600 K": [0.0031, 0.031, 0.3, 2.2], "900 K": [0.0019, 0.019, 0.19, 1.6]}}, "fermi_level_above_the_conduction_band_bottom_eV": {"300 K": [-0.13, -0.07, -0.01, 0.08], "600 K": [-0.34, -0.22, -0.1, 0.03], "900 K": [-0.57, -0.39, -0.21, -0.02]}, "conductivity_mass_in_electron_masses": {"300 K": [3.1, 3.2, 3.3, 4.2], "600 K": [5.0, 5.0, 5.1, 5.9], "900 K": [7.2, 7.2, 7.3, 8.1]}, "seebeck_mass_in_electron_masses": {"300 K": [3.7, 3.7, 3.8, 4.0], "600 K": [3.8, 3.8, 3.8, 3.7], "900 K": [3.6, 3.6, 3.6, 3.5]}, "highest_power_factor_over_relaxation_time_1e10_W_per_m_K2_s": {"300 K": 8.8, "600 K": 14, "900 K": 16}, "doping_at_that_power_factor_per_cm3": {"300 K": 5e+20, "600 K": 9e+20, "900 K": 1e+21}, "seebeck_coefficient_at_that_power_factor_microvolt_per_K": {"300 K": -155, "600 K": -180, "900 K": -212}, "gap_of_these_bands_eV": 6.59}, "ground_state": {"method": "r²SCAN", "program": "dft", "energy_above_hull_meV_per_atom": 9, "magnetic_order": "none"}, "notes_on_the_results": {"notes": ["The bands are r²SCAN's, corrected by a fit to HSE06's own levels at 61 k-points. Near the edges the fit misses a point that is left out of it by about 2 meV, on average.", "The bands have a gap of 6.59 eV, against a gap of 5.36 eV in r²SCAN with spin–orbit coupling.", "Within 0.3 eV of their bottom, the conduction bands have minima at the zone-boundary point k = (0, 1, 0) (one valley), at Γ (one valley, 0.02 eV higher) and at the zone-boundary point k = (0, 1, 0) (one valley, 0.22 eV higher). Here k is in the reciprocal axes of the conventional cell. Valleys with a barrier of under 15 meV between them count as one.", "The highest power factor is sought among the dopings of 10¹⁷ to 10²¹ per cm³ that give the coefficient the carriers' own sign, and leave the Fermi level within 0.5 eV of the gap. At 900 K it is still rising at one of those limits."], "on_the_method": {"known_error": "In our only tests with gaps over 1 eV in r²SCAN, on three oxides and TiCoSb, whose gaps reach 2.2 eV, it fell short of all 14 measured coefficients, typically by a third."}}, "run_times": {"this_property": ["r²SCAN+SOC single point with band energies, 4 runs (11 atoms, 75 k-points): from 13 s (bands at 14 k-points) to 27 s (bands at 91 k-points) on 16 vCPUs (AMD EPYC), summing to 79 s.", "Gaussian-process model of a hybrid's correction to the bands, 3 runs: 2 to 4 s each on 4 vCPUs (Intel Xeon), summing to 8 s.", "HSE06+SOC single point with band energies, 2 runs (11 atoms, 36 k-points, light settings): 79 s (bands at 20 k-points) and 2.6 min (bands at 27 k-points) on 16 vCPUs (AMD EPYC).", "BoltzTraP2, band interpolation and Boltzmann transport (11 atoms, 22 bands, 178 irreducible k-points): 8 s on 4 vCPUs (Intel Xeon).", "BoltzTraP2, band interpolation and search for valleys (11 atoms, 22 bands, 178 irreducible k-points): 2 s on 4 vCPUs (Intel Xeon).", "Together these used 85 vCPU-minutes."]}}